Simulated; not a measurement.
{"step": "RhCp(CO)2* → RhCp(CO)* + CO*", "covered_by": "NH*, 9 in the cell, or 5.7 a nm²", "abbreviations": {"Cp": "cyclopentadienyl, C5H5"}, "face": "Rh(111)", "about": "Part of a network of reactions for the thermal atomic layer deposition of Rh on itself. The slab was cut from the crystal at rev-vdW-DF2's lattice (a = 3.811 Å), and is 6.6 Å thick, with its lowest 50% of atoms held. In rev-vdW-DF2's tests of this slab with Cl, CO and an adatom, a finer k-mesh than the energies' moved an energy of adsorption by up to 0.01 eV (0.6%), a wider cell (where the site was the same) by 0.04 eV (2.1%), and more held layers by 0.06 eV (3.0%), where the percentages are of those energies' mean size. The clean slab has no moment in rev-vdW-DF2, but r²SCAN+rVV10 has a magnetic state that is 3 meV an atom lower, which isn't used.", "method": "Plane-wave PAW DFT in our DFT code. rev-vdW-DF2 made the structures and vibrations, from starts that learned potentials proposed, and r²SCAN+rVV10, optB88-vdW and RPBE are single points on those structures. optB88-vdW is close kin to rev-vdW-DF2, so their agreement shows little. RPBE has no dispersion, so it binds large fragments too weakly, to the slab and to each other. A star marks what is adsorbed. Energies are electronic, with no zero-point energy unless they say so. PET-MAD ran with D3 dispersion. The slab is Rh100, with its lowest 50 atoms held, in a cell of 1.57 nm² by 25 Å, with a dipole correction. Its k-mesh is 2×2 shifted for structures and 3×3 for energies, which are extrapolated from a Gaussian smearing of 0.2 eV. Each energy had a search for lower electronic states. rev-vdW-DF2's also tested for a magnet, and the other methods have spin only where it found one. In a bond or a structure the slab's atoms are marked (s) and the layer's (l), and z is from the slab's highest atom under the layer alone. Atoms count as bonded within 1.22 times the sum of their covalent radii plus 0.1 Å, and hollows of different stacking aren't told apart. Wavenumbers are with the slab held still, so by the reduced mass the stretch of a bond to one of its atoms is too low, by up to about half where that atom is much the lighter. The layer is held still too, so the stretch of a heavy atom's bond to one of its light atoms can be several times too low. The layer's copies are spectators, and whatever the equation names is added to them. Every structure has that same count, which stay whole on the slab but are arranged anew, and its energy is taken against the layer alone, as its own search arranged it, which needn't be the lowest way. What is added can squeeze the spectators into the rest of a small cell, which can cost more than on a wide face at this coverage. Only a metal atom that is added, bare or in a complex, may bond to spectators, and not if one of its ligands is their like. Any other bond to one counts as another species, and so as another step. Whether such a layer would form, or last at a process's temperature, isn't tested here. Each reactant and product is at its lowest found, in a cell of its own with the whole layer. But RhCp(CO)2* was sought by landing the free molecule, so a lower form may lie behind a barrier. A path may pass through such a form, and the values still count from the given one.", "the_layer_alone_in_rev-vdW-DF2": {"copies_by_their_bonds": {"N to 3 Rh": 9}}, "search": "The learned potential PET-MAD began 18 scans and 40 guesses with the bonds half made, tried tops in 64 further arrangements of the spectators, and refined the lowest. DFT tried 3 of its lowest paths, and a lower one may exist. Moves between sites, of the spectators too, are taken to be faster than the step.", "known_errors": ["Against 15 barriers of small molecules on Ru, Rh, Ir and NiAl, derived from measurements (three are those of functionals that match molecular beams, one of them RPBE), the mean absolute error was 0.41 eV (46% of the mean size) in rev-vdW-DF2, 0.50 (55%) in r²SCAN+rVV10, 0.35 (39%) in optB88-vdW and 0.16 (18%) in RPBE. On average rev-vdW-DF2 put the 7 from the gas 0.56 eV (77%) too low, the 5 splittings on the surface 0.29 eV (31%) too low and the 3 recombinations 0.28 eV (22%) too high. In rev-vdW-DF2, 29 differences between them of over 0.2 eV (0.87 on average) were 58% off, and 86% had the right sign. So rev-vdW-DF2 missed our pass mark (0.2 eV and 25%, with differences under 50% off and 85% right in sign). RPBE met it. Trends between faces are barely tested. No measured case had a halogen, a precursor or a large ligand, or was on Mo or a silicide.", "In all 26 whole reactions that were checked against tabulated enthalpies (of metal halides, carbonyls and RuO₄), all four methods put the way from the gaseous precursor to the film too far uphill, by a mean 1.6 to 1.9 eV a molecule (47% to 57% of the mean size). Their spread doesn't show this error, and how it's shared among the steps is unknown.", "That check is of clean faces. Among spectators only two values were checked, water's binding among O on Ru and CO's barrier to burning among O on Rh (with 0.44 of a layer, against the measured 0.5), and the mean absolute error was 0.18 eV (20% of the mean size) in rev-vdW-DF2, 0.33 (37%) in r²SCAN+rVV10, 0.18 (21%) in optB88-vdW and 0.27 (30%) in RPBE. These are too few for a pass.", "A lower arrangement may exist. A fragment that is no step's reactant has seldom had such a start.", "Of 161 random states and tops on covered faces, a search twice as long from another seed found one lower by over 0.1 eV for 29 (18%), by 1.12 eV at most, and only a higher one for 25. It found one for 1 of the 2 that had none.", "In 14 random cases with no spin in the narrower cells, VASP's r²SCAN+rVV10 gave the saddles' heights over their two ends within 0.008 eV of this program's on average (1.0% of their mean size), and 0.04 eV at worst."], "outcome": "The top is a saddle that was converged on DFT's forces, with a negative curvature along its mode. DFT relaxations from its two sides gave the structures before and after it. Those could stop at 0.05 eV/Å, so either may be a shelf and no true minimum.", "top_above_the_reactants_eV": {"covered": {"rev-vdW-DF2": 0.29, "r²SCAN+rVV10": 0.27, "optB88-vdW": 0.3, "RPBE": 0.28, "range": "0.03 eV, 11% of their mean size (0.03 eV without RPBE)"}, "clean": {"rev-vdW-DF2": 0.05, "r²SCAN+rVV10": 0.04, "optB88-vdW": 0.05, "RPBE": 0.03}}, "top_above_the_free_molecule_eV": {"covered": {"rev-vdW-DF2": -2.16, "r²SCAN+rVV10": -2.66, "optB88-vdW": -2.19, "RPBE": -0.19, "range": "2.47 eV, 137% of their mean size (0.50 eV without RPBE)", "signs": "agree"}, "clean": {"rev-vdW-DF2": -3.12, "r²SCAN+rVV10": -3.6, "optB88-vdW": -3.13, "RPBE": -1.39}}, "rise_of_the_top_from_the_clean_face_eV": {"rev-vdW-DF2": 0.96, "r²SCAN+rVV10": 0.94, "optB88-vdW": 0.94, "RPBE": 1.19, "range": "0.25 eV, 25% of their mean size (0.02 eV without RPBE)", "signs": "agree"}, "entrance": "PET-MAD pressed the molecule through the layer onto the slab and lifted it off in several ways, and DFT relaxed only the highest point of the lowest one or two, with the height of its centre held and springs that keep its bonds from stretching far, which can raise it. A point whose layer then moved by over 0.8 Å is passed over, so the easiest way in may be lower. It lay 3.0 Å from the slab, and at -0.51 eV against the free molecule in rev-vdW-DF2. So no clear barrier over the gas was seen, but the potential may hide one further in.", "rates": {"about": "By transition-state theory, at kT/h over the highest in free energy of the top and the two sides, with no tunnelling, diffusion or count of equivalent paths. Where two fragments meet, a constant is per site, and is to be multiplied by both coverages. The adsorbate's atoms vibrate harmonically on a rigid slab, with imaginary modes and those under 50 cm⁻¹ raised to that, which understates the entropy of what is loosely bound. They leave out the layer's own vibrations and the entropy of its arrangements. The products apart have no energy here, so no rise to them is counted.", "°C": [200, 300, 400], "forward": {"rev-vdW-DF2_zero_point_change_to_the_top_eV": -0.02, "rev-vdW-DF2_prefactor_over_the_top_at_300_°C_per_s": "7.8e+12", "log10_rate_constant_per_s": {"rev-vdW-DF2": [9.9, 10.5, 10.9], "r²SCAN+rVV10": [10.2, 10.7, 11.0], "optB88-vdW": [9.8, 10.4, 10.8], "RPBE": [10.0, 10.6, 10.9], "range": [0.4, 0.3, 0.2], "range_without_RPBE": [0.4, 0.3, 0.2]}}, "from_the_gas": {"about": "Of an ideal gas that is trapped at every collision, and then either leaves or takes this step, on 15 sites a nm². It assumes a free way to where the path begins, which may be a ready hole in the layer, so the real chance may be orders of magnitude lower.", "collisions_per_site_and_s_at_10_Pa": [5400.0, 4900.0, 4500.0], "log10_chance_per_collision_if_the_way_in_is_free": {"rev-vdW-DF2": [0.0, 0.0, 0.0], "r²SCAN+rVV10": [0.0, 0.0, 0.0], "optB88-vdW": [0.0, 0.0, 0.0], "RPBE": [-3.7, -4.0, -4.1], "range": [3.7, 4.0, 4.1], "range_without_RPBE": [0.0, 0.0, 0.0]}}}, "in_rev-vdW-DF2": {"apart": {"RhCp(CO)2*": "Rh to 3 Rh; C to 1 Rh (×2)"}, "along_the_path": {"before": {"eV_against_the_top_on_the_structures_mesh": -0.2, "parting_Rh1–C12_Å": 2.03, "bonded": "Rh to 3 Rh; C to 1 Rh (×2)"}, "top": {"eV_against_the_top_on_the_structures_mesh": 0.0, "parting_Rh1–C12_Å": 2.66, "bonded": "Rh to 3 Rh; C to 1 Rh (×2)"}, "after": {"eV_against_the_top_on_the_structures_mesh": -0.5, "parting_Rh1–C12_Å": 3.56, "bonded": "Rh to 3 Rh; C to 3 Rh; C to 1 Rh"}}, "at_the_top": {"bonds_to_the_slab_Å": {"Rh1–Rh(s)": [2.6, 2.68, 2.78], "C12–Rh(s)": [1.84], "C14–Rh(s)": [1.96]}, "own_bonds_Å": {"Rh1–C2": 2.27, "Rh1–C4": 2.24, "C2–C4": 1.42, "Rh1–C6": 2.24, "C4–C6": 1.44, "Rh1–C8": 2.29, "C6–C8": 1.43, "Rh1–C10": 2.27, "C2–C10": 1.44, "C8–C10": 1.43, "C12–O13": 1.17, "Rh1–C14": 2.0, "C14–O15": 1.19}, "bader_charge_e": -0.32, "bader_charges_e": {"Rh1": 0.38, "C2": -0.08, "C4": -0.08, "C6": -0.09, "C8": -0.09, "C10": -0.09, "C12": 0.88, "O13": -1.14, "C14": 0.79, "O15": -1.14}, "work_function_eV": {"the_layer_alone": 3.68, "with_it": 3.67}, "wavenumbers_cm-1": "139i 46 53 56 66 80 105 120 141 237 243 276 291 298 385 408 436 448 497 541 553 756 774 796 801 809 861 877 987 992 1031 1040 1102 1242 1318 1328 1398 1408 1733 1873 3116 3127 3138 3141 3159", "to_the_nearest_spectators_Å": ["H9–N(l) 2.79", "O15–N(l) 3.19", "H9–N(l) 3.20"], "structure_Å": "Rh1 0.00 0.00 2.09; C2 0.23 -0.36 4.32; H3 -0.40 -1.07 4.85; C4 -0.05 1.02 4.09; H5 -0.95 1.54 4.41; C6 1.02 1.58 3.31; H7 1.10 2.60 2.95; C8 1.99 0.54 3.09; H9 2.91 0.64 2.52; C10 1.48 -0.65 3.68; H11 1.97 -1.63 3.66; C12 -0.59 -2.57 1.80; O13 -0.79 -3.10 2.83; C14 -1.98 0.20 1.91; O15 -2.87 0.24 2.70; Rh(s) -0.25 -1.93 0.11; Rh(s) -1.62 0.39 -0.01; Rh(s) 1.15 0.40 -0.20; N(l) 5.10 -0.40 1.15; N(l) -5.51 1.14 1.16; N(l) 3.83 3.37 1.13"}}, "doubts": ["Some of these results are doubtful; see the notes after them."], "notes_on_the_results": {"doubts": ["On PET-MAD 7 of 64 starts of RhCp(CO)2* on the clean face broke up, so it may split as it lands. Its state is only the lowest that stayed whole."]}, "run_times": ["a search for a fragment's layers with the learned potential PET-MAD (162 atoms): 2,649 s on 16 vCPUs (AMD EPYC).", "anneals by molecular dynamics, and relaxations with a learned potential, and not DFT (118 atoms): 111 s on one shared H100.", "relaxations with a learned potential, and not DFT (118 atoms): 1 s on one shared H100.", "rev-vdW-DF2 relaxation of a slab in our DFT code, 4 runs (118 atoms): 83 to 121 s each on 16 vCPUs (AMD EPYC).", "rev-vdW-DF2 single point on a slab in our DFT code, with a search for lower electronic states, 4 runs (118 to 133 atoms): 56 to 1,495 s each on 16 vCPUs (AMD EPYC).", "a search for a fragment's poses with the learned potential PET-MAD (115 atoms): 945 s on 16 vCPUs (AMD EPYC).", "a search for a step's saddles with the learned potential PET-MAD, 2 runs (115 to 133 atoms): 1,232 to 1,396 s each on 16 vCPUs (AMD EPYC).", "a search for a fragment's poses among spectators with the learned potential PET-MAD (133 atoms): 1,324 s on 16 vCPUs (AMD EPYC).", "rev-vdW-DF2 search for a saddle and its ends in our DFT code, with the learned potential PET-MAD choosing the steps (133 atoms): 2,133 s on 16 vCPUs (AMD EPYC).", "r²SCAN+rVV10 single point on a slab in our DFT code, with a search for lower electronic states, 2 runs (118 to 133 atoms): 341 to 384 s each on 16 vCPUs (AMD EPYC).", "optB88-vdW single point on a slab in our DFT code, with a search for lower electronic states, 2 runs (118 to 133 atoms): 131 to 171 s each on 16 vCPUs (AMD EPYC).", "RPBE single point on a slab in our DFT code, with a search for lower electronic states, 2 runs (118 to 133 atoms): 106 to 109 s each on 16 vCPUs (AMD EPYC).", "rev-vdW-DF2 force constants of an adsorbate by finite differences in our DFT code, 3 runs (133 atoms): 1,309 to 1,563 s each on 16 vCPUs (AMD EPYC)."]}